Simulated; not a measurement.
{"formula": "Ba2ZnN2", "space_group": "I4/mmm", "property": "point defect", "of": {"defect": "Ba vacancy"}, "method": {"name": "HSE06 supercell at one k-point, with the atoms held where r²SCAN left them after a search in PBEsol, and corrected for its size", "program": "VASP 6.6.1, with our DFT code for the band gap and the permittivities, and pydefect 0.10.1 for the correction"}, "notes": ["Charges from +2 to −2 were calculated, in a supercell of 60 atoms whose images lie 11.8 Å apart. There, at one mean-value k-point, away from Γ, VASP relaxed 22 defect structures with PBEsol, and then, with r²SCAN, the best at each charge that the defect held. A relaxation stops, often at its first step in the second functional, once it is predicted to gain under 4 meV more in the first or 8 meV in the second, and that gain is counted. One that runs out of steps may have up to 50 meV left. The size correction (after Kumagai and Oba) uses a static permittivity of 23 to 32 by axis.", "At a charge of 0 or above, the vacancy's holes can bond the anions around it in many ways. So further starting structures brought those anions together, or moved one towards the empty site. The most promising new structures, if any, were also relaxed in r²SCAN, and count where it finds them clearly lower. A still lower one isn't ruled out.", "Only the nearest neighbours are listed, so longer bonds may be left out."], "caution": "Some of these results are doubtful; see the notes after them.", "values": {"host_band_gap_eV": 1.28, "stable_charges": [2, -2], "further_charges_may_be_stable": true, "transition_levels": [{"charges": "+2/-2", "above_valence_band_eV": null, "below_conduction_band_eV": null}]}, "structure": {"cell": {"a": 4.175, "c": 12.904}, "sites": [["Ba", "4e", 0, 0, 0.3444], ["Zn", "2a", 0, 0, 0], ["N", "4e", 0, 0, 0.1409]], "relaxed_in": "r²SCAN", "starting_structure": "a measured one from the Crystallography Open Database"}, "ground_state": {"method": "r²SCAN", "program": "our DFT code", "energy_above_hull_meV_per_atom": 0, "magnetic_order": "none"}, "notes_on_the_results": {"notes": ["VASP then ran HSE06 on five of the defect's structures and on the perfect cell, with the atoms held. Those are the states that were stable in r²SCAN or might become so, and the hybrid hasn't tested any other charge. The valence-band top is the perfect cell's highest level, moved by r²SCAN's step from its k-point to the true top, and the gap of 1.3 eV is HSE06's by our DFT code.", "A hybrid can put a charge's structures and spins in another order than r²SCAN does, and tends to favour bonds between anions. So any other one that r²SCAN had relaxed was to be repeated too, if by r²SCAN's differences of energy it would come within 0.2 eV of being stable in HSE06, or within 0.8 eV where it has more such bonds than r²SCAN's choice. None came so near.", "As the Fermi level rises through the gap, the defect's charge goes from +2 to −2.", "At a charge of −2, its 5 nearest N (at first 2.63 to 2.96 Å away) move about 0.25 Å outwards. At a charge of +2, one N atom nearby moves 2.7 Å, into the empty site, and then has 2 N at 1.30 Å.", "At a charge of 0, HSE06 leaves a force of 1.7 eV/Å, net of any in the perfect cell, on an atom of a localised state that misses being stable by 0.20 eV, so that state might gain up to some tenths of an eV by relaxing.", "The study in r²SCAN has these doubts, which the hybrid hasn't tested. With the Fermi level at the valence-band top, Zn on Ba's site and a distant vacancy of Zn together cost 1.6 eV less, so there this vacancy may turn into such a pair.", "Separate calculations, on this crystal or similar ones, suggest that, at a charge of +2, +1 or 0, the vacancy may have a lower structure than this search found. So the values that this is estimated to change most aren't given, and others may be off by some tenths of an eV. The other values and notes are for the structures that were found, which may persist behind a barrier that wasn't calculated.", "The remaining notes are on the crystal's structure and ground state.", "At its size, the gap in r²SCAN is typically 20 to 40% too narrow, by our tests, and can be under half the real one."], "on_the_method": {"known_error": "This sort of defect wasn't checked systematically, but donors' levels deeper than 0.1 eV were 0.3 eV from measured ones on average, and anion vacancies' 0.5 eV."}}, "run_times": {"this_property": ["Our DFT code, r²SCAN single point (5 atoms, 100 k-points): 3 s on 4 vCPUs (Intel Xeon 6975P-C).", "Our DFT code, HSE06 single point with band energies (5 atoms, 147 k-points, bands at 1 k-point): 31 s on 16 vCPUs (AMD EPYC).", "Our DFT code, r²SCAN single point with band energies (5 atoms, 147 k-points, bands at 4 k-points): 6 s on 4 vCPUs (AMD EPYC).", "Our DFT code, r²SCAN DFPT Γ-point phonons, permittivity and Born charges with their ground state (5 atoms, 400 k-points, further k-points of its own for the field's response): 21 s on 16 vCPUs (AMD EPYC).", "pydefect, finite-size charge corrections, 25 runs: 2 to 3 s each on 4 vCPUs (AMD EPYC), summing to 65 s.", "Its runs, timed or not, include those on the perfect crystal, and the semilocal search for the defect's structures."]}}